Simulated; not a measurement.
{"formula": "AgF2", "space_group": "I4/mcm", "property": "relaxed structure and formation energy", "method": {"name": "r²SCAN", "program": "dft", "known_error": "On oxides and halides in our tests, it missed measured formation enthalpies by 0.07 eV per atom and volumes by 1% on average. Its competing phases and elements may have used any of our builds. Put on one zero, their energies agreed within 0.13 meV per atom in nine of ten, but about one magnetic run in fifty ended in another state."}, "notes": ["A learned potential took the relaxation's first steps, and DFT finished it. No distortion of lower symmetry was looked for, except any that an order of spins or orbitals brings, so the crystal may be unstable against one.", "The hull is built from a list of measured and predicted phases of these elements, in the same method. Most of those were relaxed by a learned potential and then loosely by DFT, which in a few left the potential's cell as it was.", "In our tests the cohesive energies of 22 transition metals missed by 0.4 eV per atom on average, and a compound carries its elements' errors in proportion.", "A label such as Ag1 counts that element's sites, in the structure's order.", "The formation energy is relative to fcc Ag and F₂ molecules."], "caution": "Some of these results are doubtful; see the notes after them.", "values": {"formation_energy_eV_per_atom": -1.306, "energy_above_hull_meV_per_atom": 23, "cohesive_energy_eV_per_atom": 2.85, "band_gap_eV": 0.18, "gap_is_direct": false, "least_direct_gap_eV": 0.27, "density_g_per_cm3": 5.85, "volume_Å3_per_atom": 13.81, "magnetic_order": "none", "dimensions_of_bonding": 3, "is_polar": false, "nearest_neighbours_Å": {"Ag–F": 1.97}, "neighbours": {"Ag1": "8 F at 2.43 Å", "Ag2": "8 F (4 at 1.97 and 4 at 2.85 Å) [AgF₄ square]", "F": "4 Ag (1 at 1.97, 2 at 2.43 and 1 at 2.85 Å)"}, "shortest_distances_of_other_pairs_Å": {"Ag–Ag": 3.87}, "lowest_mixture_of_other_formulas": [{"formula": "Ag3F5", "space_group": "C2/m", "share_of_atoms": 0.533, "formation_energy_eV_per_atom": -1.273, "structure_is_from": "Alexandria"}, {"formula": "Ag2F5", "space_group": "P-1", "share_of_atoms": 0.467, "formation_energy_eV_per_atom": -1.251, "structure_is_from": "the Materials Project"}], "energy_above_that_mixture_meV_per_atom": -43}, "measured": ["Measured on AgF2 (alpha-AgF2, Pbca): band gap 2.2 eV (ceramic, spectroscopic ellipsometry).", "Measured on AgF2 (orthorhombic, Pbca): density 5.942 g/cm³.", "Measured on AgF2 (Pbca): density 5.942 g/cm³ (293 K).", "Measured on AgF2 (Pbca): formation enthalpy -360.1 kJ/mol, or -1.244 eV per atom (at 298 K, from a thermochemical table).", "Measured on AgF2 (Pbca): formation enthalpy -86 kcal/mol (298 K).", "Measured on AgF2 (Pbca): formation enthalpy -354 kJ/mol (298.15 K).", "Measured on AgF2 (Pbca): volume 13.59 Å³/atom (diffraction).", "Measured on AgF2 (Pbca): volume 13.80 Å³/atom (diffraction)."], "structure": {"cell": {"a": 5.533, "c": 10.828}, "sites": [["Ag", "4a", 0, 0, 0.25], ["Ag", "4d", 0, 0.5, 0], ["F", "16l", 0.1808, 0.6808, 0.1269]], "relaxed_in": "r²SCAN", "before_relaxation": {"source": "a calculated one from the Alexandria database", "space_group": "I4/mcm", "cell": {"a": 5.656, "c": 11.001}, "sites": [["Ag", "4a", 0, 0, 0.25], ["Ag", "4d", 0, 0.5, 0], ["F", "16l", 0.1808, 0.6808, 0.128]]}}, "notes_on_the_results": {"notes": ["With a gap as narrow as this crystal's, r²SCAN can put the wrong valley lowest, as it does in Ge.", "Through its 8 F, each Ag shares edges with 12 Ag.", "The crystal lies 23 meV per atom above another structure of this formula, a measured one (COD 1509321) in space group Pbca. That structure has a formation energy of −1.328 eV per atom and 13.9 Å³ per atom, and is listed with 12 atoms in its primitive cell. On its own mesh of k-points, that structure's gap is 0.8 eV in r²SCAN (a full calculation may find another magnetic order, and a gap that differs by about 1 eV).", "No lower state came from starting with parallel or opposed spins.", "The band gap is indirect, from the zone-boundary point k = (0.5, 0.5, 0) to Γ. The least direct gap lies at Γ. Here k is in the reciprocal axes of the conventional cell.", "In r²SCAN, a gap as narrow as this crystal's is often half the real one, or less."]}, "run_times": {"relaxation_and_ground_state": ["The learned potential PET-MAD, first guess at the structure, which DFT may not use (12 atoms): 18 s on 4 vCPUs (AMD EPYC).", "r²SCAN single point, 6 runs (12 atoms): from 4 s (75 k-points, light settings) to 8 s (75 k-points, spin-polarised, light settings) on 4 vCPUs (Intel Xeon), summing to 36 s.", "r²SCAN relaxation (12 atoms, 147 k-points, 5 steps): 9 s on 4 vCPUs (Intel Xeon).", "r²SCAN single point with band energies, 2 runs (12 atoms, 147 k-points): 4 s (bands at 7 k-points) and 9 s (bands at 91 k-points) on 4 vCPUs (Intel Xeon).", "Together these used 5.1 vCPU-minutes."]}}